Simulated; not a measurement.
{"formula": "LaSnF7", "space_group": "P2_1", "property": "Bader charges", "method": {"name": "r²SCAN, with Bader's analysis of the density", "program": "our DFT code", "known_error": "In our tests on over 100 crystals, our DFT code's and VASP's mean charges of an element differed by 0.01 e in the median, and by about 0.3 e at most, in perchlorates, where our DFT code's match a calculation with all the electrons."}, "notes": ["A Bader charge is not an oxidation state: in a salt it's usually smaller, and in an alloy it also counts how the atoms share the space.", "Our own script averages the atoms' charges, and gives any maximum of the density on a bond between two like atoms of a non-metal or metalloid to those atoms.", "The values leave out spin–orbit coupling.", "The remaining notes are on the crystal's structure and ground state.", "The gap of a halide in r²SCAN is typically 25 to 35% too narrow, by our tests."], "caution": "The crystal's structure or ground state is in some doubt; see the notes after the results.", "values": {"mean_charges_e": {"La": 2.44, "Sn": 2.88, "F": -0.76}, "mean_basin_volumes_Å3": {"La": 17.9, "Sn": 9.2, "F": 16.2}}, "structure": {"cell": {"a": 6.29, "b": 5.808, "c": 8.459, "beta": 102.05}, "sites": [["La", "2a", 0.1621, 0, 0.1884], ["Sn", "2a", 0.3073, 0.0106, 0.7228], ["F", "2a", 0.0609, 0.7977, 0.7123], ["F", "2a", 0.0643, 0.6709, 0.0305], ["F", "2a", 0.1113, 0.2795, 0.7077], ["F", "2a", 0.2613, 0.001, 0.4861], ["F", "2a", 0.3588, 0.021, 0.9607], ["F", "2a", 0.4524, 0.729, 0.2739], ["F", "2a", 0.4781, 0.258, 0.2609]], "relaxed_in": "r²SCAN", "starting_structure": "a guess, made by putting other elements into another crystal's structure, and relaxing or resizing it with learned potentials"}, "ground_state": {"method": "r²SCAN", "program": "our DFT code", "energy_above_hull_meV_per_atom": 6, "magnetic_order": "none"}, "notes_on_the_results": {"notes": ["The basins leave out 7% of the cell, where the density is under 0.001 electrons per bohr³.", "The remaining notes are on the crystal's structure and ground state.", "The crystal lies 6 meV per atom above another structure of this formula, one from the Materials Project in space group P2_1/c."]}, "run_times": {"this_property": ["Our DFT code, r²SCAN single point with Bader charges (18 atoms, 120 k-points): 13 s on 16 vCPUs (AMD EPYC)."]}}